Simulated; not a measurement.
{"formula": "BaAuH2", "space_group": "P2_1/c", "property": "Mössbauer parameters", "of": {"nucleus": "197Au"}, "method": {"name": "r²SCAN", "program": "dft", "known_error": "Those of linear gold(I) were 11 to 38% too small, and those of square-planar gold(III) up to 1.9 mm/s off, most of all where the measured one is near zero."}, "notes": ["Spin–orbit coupling is left out, which can move the gradients at and beside Au. In our tests it moved some heavy elements' by next to nothing, and Bi's in Bi₂Se₃ by over half.", "The line was fitted to shifts from −1.47 to +2.45 mm/s, so one outside that range may be further off.", "The remaining notes are on the crystal's structure and ground state.", "The gap in r²SCAN is typically 20 to 30% too narrow, by our tests."], "structure": {"cell": {"a": 4.93, "b": 7.187, "c": 8.388, "beta": 91.94}, "sites": [["Ba", "4e", 0.2342, 0.1369, 0.1636], ["Au", "4e", 0.3044, 0.6094, 0.045], ["H", "4e", 0.0749, 0.7332, 0.5996], ["H", "4e", 0.2817, 0.036, 0.8407]], "relaxed_in": "r²SCAN", "starting_structure": "a calculated one from the Alexandria database"}, "values": {"sites": {"Au": {"isomer_shift_mm_per_s": null, "quadrupole_splitting_mm_per_s": -8.93, "Vzz_1e21_V_per_m2": -83.8, "asymmetry": 0.17, "Vzz_axis": "towards a neighbouring H"}}}, "ground_state": {"method": "r²SCAN", "program": "dft", "energy_above_hull_meV_per_atom": 15, "magnetic_order": "none"}, "notes_on_the_results": {"notes": ["The parameters are for atoms at rest. Velocities are for the γ ray of 77.3 keV. The splitting has the sign of eQVzz, for the ground level's tabulated quadrupole moment Q of +547 mb (Stone, IAEA, INDC(NDS)-0833, 2021).", "At Au the isomer shift comes out as +5.42 mm/s.", "By Löwdin's projections in the DFT code, Au's d orbitals hold 9.67 electrons, and dxy + dx²−y² − (dxz + dyz)/2 − dz² is +0.16, with z along the axis of Vzz. These counts move charge from anions to cations, so they compare only between sites with like neighbours, and to about 0.03 electron. A positive imbalance makes Vzz more positive, but uneven p orbitals, which aren't counted, often outweigh it.", "The isomer shift is against a source in Pt, from the density at the nucleus by a straight line that is fitted to the measured shifts of 12 sites. It misses those by nearly a fifth of their range, so the shift isn't given as a value."]}, "run_times": {"this_property": ["r²SCAN single point with electric field gradients (16 atoms, 144 k-points): 66 s on 4 vCPUs (Intel Xeon).", "r²SCAN single point (16 atoms, 144 k-points): 15 s on 16 vCPUs (Intel Xeon).", "Together these used 8.4 vCPU-minutes."]}}